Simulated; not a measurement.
{"formula": "Ni3VTe4", "space_group": "P-43m", "property": "optical response and colour of a metal", "method": {"name": "r²SCAN", "program": "dft", "known_error": "In our tests on 21 metals, its reflectance near 633 nm missed the measured one by 4 percentage points in the median, but by 19 to 28 in copper, TiN and AuAl₂, and in an earlier test by 38 in VN."}, "notes": ["The spectrum is that of independent particles, without local fields or spin–orbit coupling. The free electrons' damping isn't calculated, but taken as 0.1 eV. The transitions between bands are smeared by 0.1 eV, and their lifetimes, which would smooth peaks and dips, are left out.", "A reflectance is a flat surface's at normal incidence, and the colour is that of its mirror reflection in daylight. They and ε are means over polarisations. The film is free-standing and has that mean ε, and the sunlight is AM1.5G. The sphere is far smaller than the wavelength, and a value for a range is a mean over photon energy. The dip is the lowest clear local minimum from 390 to 750 nm, and its place is only rough.", "These are the figures of the magnetic order that is given, and can change much with that order. The plasma energy and colour can be far off if the moments are false.", "The lowest plasmon is taken as the first energy at which ε₁ rises through zero with an ε₂ under 2, or under 5 if that zero is sharp. The strongest peak of energy loss can lie far higher. Over 8 eV ε₁ often grazes zero, so the plasmon can be many eV wide, and another zero could have counted. Its energy hasn't been tested against measurement.", "The remaining notes are on the crystal's structure and ground state.", "r²SCAN can give a metal moments that are too large, or that the real one lacks, and can choose the wrong order."], "structure": {"cell": {"a": 5.711}, "sites": [["Ni", "3c", 0, 0.5, 0.5], ["V", "1b", 0.5, 0.5, 0.5], ["Te", "4e", 0.2415, 0.2415, 0.2415]], "relaxed_in": "r²SCAN", "starting_structure": "a calculated one, made by putting other elements into a structure from the Materials Project or the Crystallography Open Database and relaxing it with the learned potential PET-OMat"}, "values": {"unscreened_plasma_energy_of_free_electrons_eV": 2.3, "lowest_plasmon_eV": 17.64, "interband_onset_eV": null, "reflectance_percent": {"450 nm": 42, "550 nm": 36, "633 nm": 49, "650 nm": 49}, "permittivity_at_633_nm": {"ε1": 0.04, "ε2": 15}, "dip_in_reflectance": {"wavelength_nm": 520, "reflectance_percent": 34}, "interband_ε2": {"0.5 eV": 27, "0.75 eV": 21, "1 eV": 21, "1.25 eV": 16, "1.5 eV": 15, "2 eV": 14, "3 eV": 9.6, "5 eV": 8.1}, "colour_CIELAB": {"L*": 69, "a*": 13, "b*": -1, "C*": 14}, "sunlight_absorbed_by_an_opaque_piece_percent": 55, "daylight_through_a_10_nm_film_percent": 42, "absorption_of_a_small_sphere_in_water_um2_per_um3": {"400 to 700 nm": 20, "700 to 1350 nm": 6.9}, "mean_interband_ε2_from_800_to_2500_nm": 20}, "ground_state": {"method": "r²SCAN", "program": "dft", "energy_above_hull_meV_per_atom": 57, "magnetic_order": "ferromagnetic"}, "notes_on_the_results": {"notes": ["The mean ε₁ first rises through zero at 0.46 eV, but with an ε₂ of 32 that is too damped to count as a plasmon. The lowest zero that is sharp, or has little loss, is the plasmon at 17.64 eV.", "Up to 8 eV, the mean ε₂ of the transitions between bands has local peaks of 12 at 2.8 eV and 8.2 at 5.0 eV. It is already over 1 at 0.3 eV, the lowest energy that is looked at, so no onset is given. A clear window, in which it stays under 1 just above the plasmon, is looked for only where the plasmon lies under 5 eV.", "Between 0.5 and 5 eV, a small sphere of it in water absorbs with its most prominent peak at 3.77 eV, where its cross-section for each volume is 56 μm² per μm³ and ε is 0.03 + 4.2i. The sphere's plasmon needs ε₁ near −3.5 and a small ε₂."]}, "run_times": {"this_property": ["r²SCAN single point with independent-particle optics (8 atoms, 432 k-points, 140 bands, k·p interpolation between the k-points, spin-polarised): 4.3 min on 4 vCPUs (Intel Xeon)."]}}